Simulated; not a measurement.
{"formula": "Ca2SF2", "space_group": "P-3m1", "property": "relaxed structure and formation energy", "method": {"name": "r²SCAN", "program": "dft", "known_error": "On oxides and halides in our tests, it missed measured formation enthalpies by 0.07 eV per atom and volumes by 1% on average. Its competing phases and elements may have used any of our builds. Put on one zero, their energies agreed within 0.13 meV per atom in nine of ten, but about one magnetic run in fifty ended in another state."}, "notes": ["A learned potential took the relaxation's first steps, and DFT finished it. No distortion of lower symmetry was looked for, except any that an order of spins or orbitals brings, so the crystal may be unstable against one.", "The hull is built from a list of measured and predicted phases of these elements, in the same method. Most of those were relaxed by a learned potential and then loosely by DFT, which in a few left the potential's cell as it was.", "The formation energy is relative to fcc Ca, orthorhombic S₈ and F₂ molecules.", "Our list of phases has no other structure of this formula, so none was compared.", "The gap in r²SCAN is typically 20 to 30% too narrow, by our tests."], "values": {"formation_energy_eV_per_atom": -3.496, "energy_above_hull_meV_per_atom": 35, "cohesive_energy_eV_per_atom": 5.27, "band_gap_eV": 4.04, "gap_is_direct": false, "least_direct_gap_eV": 4.05, "density_g_per_cm3": 2.89, "volume_Å3_per_atom": 17.26, "magnetic_order": "none", "dimensions_of_bonding": 3, "is_polar": false, "nearest_neighbours_Å": {"Ca–F": 2.34, "Ca–S": 2.82}, "neighbours": {"Ca": "4 F (1 at 2.34 and 3 at 2.40 Å) and 3 S at 2.82 Å", "S": "6 Ca at 2.82 Å", "F": "4 Ca (1 at 2.34 and 3 at 2.40 Å)"}, "shortest_distances_of_other_pairs_Å": {"Ca–Ca": 3.87}, "lowest_mixture_of_other_formulas": [{"formula": "CaF2", "space_group": "Fm-3m", "share_of_atoms": 0.6, "formation_energy_eV_per_atom": -4.245, "structure_is_from": "the Materials Project"}, {"formula": "CaS", "space_group": "Fm-3m", "share_of_atoms": 0.4, "formation_energy_eV_per_atom": -2.461, "structure_is_from": "the Materials Project"}], "energy_above_that_mixture_meV_per_atom": 35}, "structure": {"cell": {"a": 3.916, "c": 6.498}, "sites": [["Ca", "2d", "1/3", "2/3", 0.2585], ["S", "1a", 0, 0, 0], ["F", "2d", "1/3", "2/3", 0.6185]], "relaxed_in": "r²SCAN", "before_relaxation": {"source": "a calculated one, made by putting other elements into a structure from the Materials Project or the Crystallography Open Database and relaxing it with the learned potential PET-OMat", "space_group": "P-3m1", "cell": {"a": 3.954, "c": 6.552}, "sites": [["Ca", "2d", "1/3", "2/3", 0.2563], ["S", "1a", 0, 0, 0], ["F", "2d", "1/3", "2/3", 0.6192]]}}, "notes_on_the_results": {"notes": ["Through its 3 S and 4 F, Ca shares edges with 12 Ca, and corners with 3 Ca.", "No moments survive from a start with parallel spins.", "The band gap is indirect, from A to Γ. The least direct gap lies at Γ."]}, "run_times": {"relaxation_and_ground_state": ["The learned potential PET-MAD, first guess at the structure, which DFT may not use (5 atoms): 19 s on 4 vCPUs (AMD EPYC).", "r²SCAN single point, 2 runs (5 atoms): 6 s (144 k-points, spin-polarised) and 8 s (450 k-points) on 4 vCPUs.", "r²SCAN relaxation (5 atoms, 144 k-points, 5 steps): 3 s on 4 vCPUs (AMD EPYC 9R45).", "r²SCAN single point with band energies, 2 runs (5 atoms, 144 k-points): 5 s (bands at 12 k-points) and 6 s (bands at 99 k-points) on 4 vCPUs.", "Together these used 3.1 vCPU-minutes."]}}